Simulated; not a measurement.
{"formula": "SrAu3Ga5", "space_group": "Cmcm", "property": "Bader charges", "method": {"name": "r²SCAN, with Bader's analysis of the density", "program": "our DFT code", "known_error": "In our tests on over 100 crystals, our DFT code's and VASP's mean charges of an element differed by 0.01 e in the median, and by about 0.3 e at most, in perchlorates, where our DFT code's match a calculation with all the electrons."}, "notes": ["Sites are numbered by element in the order of the structure's list, and are given only where an element's atoms differ by 0.05 e or more.", "A Bader charge is not an oxidation state: in a salt it's usually smaller, and in an alloy it also counts how the atoms share the space.", "Our own script averages the atoms' charges, and gives any maximum of the density on a bond between two like atoms of a non-metal or metalloid to those atoms.", "Electrons between the atoms, as in an electride, count as an atom's unless the density has a maximum there.", "The values leave out spin–orbit coupling."], "values": {"mean_charges_e": {"Sr": 1.49, "Au": -1.12, "Ga": 0.37}, "charges_of_unlike_sites_e": {"Ga1": 0.38, "Ga2": 0.42, "Ga3": 0.32}, "mean_basin_volumes_Å3": {"Sr": 20.6, "Au": 26.9, "Ga": 16.3}}, "structure": {"cell": {"a": 4.185, "b": 13.073, "c": 13.372}, "sites": [["Sr", "4c", 0, 0.162, 0.25], ["Au", "4c", 0, 0.8784, 0.25], ["Au", "8f", 0, 0.3805, 0.5524], ["Ga", "4a", 0, 0, 0], ["Ga", "8f", 0, 0.19, 0.5687], ["Ga", "8f", 0, 0.4493, 0.1513]], "relaxed_in": "r²SCAN", "starting_structure": "a calculated one from the Alexandria database"}, "ground_state": {"method": "r²SCAN", "program": "our DFT code", "energy_above_hull_meV_per_atom": 66, "magnetic_order": "none"}, "run_times": {"this_property": ["Our DFT code, r²SCAN single point with Bader charges (18 atoms, 288 k-points): 38 s on 16 vCPUs (Intel Xeon)."]}}